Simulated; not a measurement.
{"property": "how strain changes a hop's barrier", "host": "quartz-type GeO2", "formula": "GeO2", "defect": "an interstitial Hf", "symbol": "Hf_i", "method": "Plane-wave PAW DFT, in a supercell of 126 sites with one k-point away from Γ, Gaussian smearing of 0.01 eV and no symmetry, at 0 K and without vibrations, dispersion or spin–orbit coupling. The starts are the lowest form and the highest saddle of the lowest path for long-range travel that a search with elastic bands had found in r²SCAN, without strain and with an older build. r²SCAN relaxed the atoms to 0.005 eV/Å without strain, and to 0.01 at each strain of the series. The saddle, to twice those forces, came from a minimum-mode search that tested its curvature and order once but not its ends, and was mostly followed by relaxations across that mode and our own Newton steps along it. HSE06 and PBEsol each moved the atoms again, without strain. Each method has its own lattice and elastic constants, and its cutoff's middle is 570 eV in r²SCAN, 510 eV in HSE06 and 510 eV in PBEsol. Each relaxed cell was searched for lower electronic states. A strained one starts from the unstrained structure and magnetic order, so another form may come lower under strain. Dipoles come from the stress less the perfect supercell's, averaged over the defect's own symmetry. Charged formation energies have Kumagai and Oba's correction, with r²SCAN's static permittivity and its slope in the strain. Their dipoles take the band edge's own slope, in place of the program's estimated offset. A barrier is a plain difference of energies.", "known_error": "This kind missed its check against measurements. The main methods missed five measured migration volumes, all small, by 93% of their mean size on average. Only one was in a host with a gap, germanium, where r²SCAN has the right sign but over twice the size. No saddle's anisotropy was checked. A migration volume can depend on the supercell's size, mostly in oxides and Ge. In r²SCAN a larger supercell changed 13 of 77 migration volumes by over 10% and 0.5 Å³, with a median of 19% among those. Ten of them were among the 32 in oxides, and two among the five in Ge.", "definitions": "Strain and stress are positive in tension. The conventional cell's a lies along x and its b in the plane of x and y, and tensors are listed as xx, yy, zz, yz, xz and xy. The elastic dipole is minus the formation energy's slope in the strain, with the atoms' chemical potentials fixed. The relaxation volume is that energy's slope in the pressure, where 1 Å³ is 6.24 meV/GPa. It's the crystal's change of volume at a fixed number of sites. An atom's listed neighbours are only its nearest, and may leave out bonds that are over about a tenth longer. A charged defect's values depend on where its electrons go, and have the Fermi level tied to the valence band's top unless they name the conduction band. Where a strain splits either edge, dipoles and slopes take its mean. The barrier is the saddle's energy over the lowest form's, which needn't lie beside it, and leaves out the defect's formation. The migration dipole is the saddle's less the mean over the lowest form's orientations, and a positive migration volume means that pressure raises the barrier. Under biaxial strain the crystal is a film on the named plane with a free face, and under uniaxial stress a bar along the named direction with free sides, both by linear elasticity. Slopes are for the printed orientation under each equivalent plane or direction. The series takes at each sign the one that lowers the energy most, as if the defect could turn, and does so for the form and the saddle separately, so it gives the easiest copy of this hop, which needn't be enough for long-range travel. The barrier's slopes hold only while a strain splits the lowest form's orientations by less than kT.", "notes": ["Another saddle on the path lay within 0.15 eV of this one, and could become the highest under strain.", "Another form lay within 0.15 eV of the lowest, and could fall below it under strain.", "This charge needn't be the stable one at a given Fermi level.", "Without strain, one such path runs only along one line, or any equivalent one, and the search found none as low that spreads further.", "In r²SCAN the correction for the charge's images gives -4 Å³ of the relaxation volume of the lowest form, which is less sure for that.", "In r²SCAN the correction for the charge's images gives -4 Å³ of the relaxation volume of the saddle, which is less sure for that."], "host_crystal": {"space_group": "P3_121", "a_b_c_Å": {"r²SCAN": [4.987, 4.987, 5.675], "HSE06": [5.066, 5.066, 5.698], "PBEsol": [4.989, 4.989, 5.691]}, "volume_per_atom_Å3": {"r²SCAN": 13.58, "HSE06": 14.07, "PBEsol": 13.63}, "bulk_modulus_GPa": {"r²SCAN": 40, "HSE06": 37, "PBEsol": 36}, "elastic_constants_in_r²SCAN_GPa": {"C11": 62, "C12": 24, "C13": 25, "C33": 111, "C44": 34, "C66": 19}, "band_gap_eV": {"r²SCAN": 4.22, "HSE06": 5.51, "PBEsol": 3.38}, "gap_under_pressure_meV_per_GPa": {"r²SCAN": 41.7, "HSE06": 56.0, "PBEsol": 31.1}}, "lowest_form": {"charge": 4, "net_spin_μB": 0, "structure_in_r²SCAN": {"point_group_within_0.1_Å": "1", "in_words": "One Hf lies between the sites, with 2 O at 1.90 to 1.93 Å and 4 O at 2.15 to 2.39 Å. One Ge lies between the sites, with 4 O at 1.69 to 1.83 Å. One Ge lies between the sites, with 3 O at 1.72 to 1.74 Å and 1 O at 1.90 Å. A site of Ge, which in the perfect crystal has 4 neighbours at a mean 1.75 Å, is empty, with 1 O at 1.46 Å, 2 O at 1.81 to 1.86 Å and 1 O at 2.04 Å from its middle. A site of Ge, which in the perfect crystal has 4 neighbours at a mean 1.75 Å, is empty, with 4 O at 1.76 to 1.89 Å from its middle. The host's other largest moves are O by 0.45 Å, O by 0.42 Å, O by 0.40 Å and O by 0.34 Å.", "nearest_atoms_Å": ["Ge -0.69 0.48 2.20", "Ge 2.02 -0.68 -1.63", "Hf -0.81 0.46 -1.03", "O 0.47 -1.52 -1.40", "O 2.91 -0.78 -0.20", "O -1.91 1.69 2.08", "O -1.44 -0.98 2.74", "O 0.11 0.55 0.66", "O 1.14 0.81 -2.10", "O 3.22 -0.99 -2.98", "O -2.35 -0.42 -0.36", "O 0.75 0.69 3.42", "O -1.87 2.30 -1.40", "O -1.38 -0.71 -2.99"]}, "Bader_charges_and_volumes_in_r²SCAN": "Hf +2.72 e and 11.1 Å³; Ge +2.53 e and 8.0 Å³; Ge +2.52 e and 7.9 Å³; the perfect host's Ge +2.56 e and 7.6 Å³; the perfect host's O -1.28 e and 16.6 Å³", "elastic_dipole_eV": {"r²SCAN": [-1.5, -6.2, 4.3, 0.5, -0.6, 0.7], "HSE06": [-3.8, -7.8, 1.4, 0.1, 0.1, 0.9], "PBEsol": [-0.9, -5.3, 4.5, 0.3, -0.4, 0.8]}, "relaxation_volume_Å3": {"r²SCAN": -10.0, "HSE06": -19.0, "PBEsol": -8.1}, "relaxation_volume_with_the_Fermi_level_at_the_conduction_band_Å3": {"r²SCAN": 16.6, "HSE06": 16.9, "PBEsol": 11.9}}, "saddle": {"charge": 4, "net_spin_μB": 0, "structure_in_r²SCAN": {"point_group_within_0.1_Å": "1", "in_words": "One Hf lies between the sites, with 1 O at 1.88 Å, 3 O at 2.08 to 2.12 Å and 1 O at 2.46 Å. One Ge lies between the sites, with 4 O at 1.69 to 1.88 Å. One O has 2 Ge at 1.81 to 1.87 Å and 1 Hf at 2.12 Å, and lies 0.49 Å from a site of O, which in the perfect crystal has 2 neighbours at a mean 1.75 Å. A site of Ge, which in the perfect crystal has 4 neighbours at a mean 1.75 Å, is empty, with 4 O at 1.80 to 1.98 Å from its middle. The host's other largest moves are O by 0.68 Å, O by 0.56 Å, Ge by 0.53 Å and O by 0.50 Å.", "nearest_atoms_Å": ["O 0.19 0.38 0.81", "Hf 1.92 -0.17 -0.27", "Ge -1.51 0.20 0.22", "O -1.84 1.04 -1.21", "O -1.80 -1.47 0.05", "O 0.95 -0.82 -1.74", "Ge 0.94 1.99 1.40", "O -2.36 1.26 1.53", "O 3.49 -1.53 -0.22", "O 3.47 0.78 -1.27", "O 2.50 1.20 1.68", "O -0.06 2.62 2.60", "O 2.44 -1.82 2.09"]}, "Bader_charges_and_volumes_in_r²SCAN": "Hf +2.72 e and 11.6 Å³; Ge +2.54 e and 7.9 Å³; O -1.32 e and 13.1 Å³", "elastic_dipole_eV": {"r²SCAN": [2.2, -4.5, 1.4, 0.3, -3.5, -1.6], "HSE06": [-0.1, -3.8, -1.3, -1.2, -2.9, -1.4], "PBEsol": [2.6, -4.5, 1.7, 0.3, -3.3, -1.4]}, "relaxation_volume_Å3": {"r²SCAN": -3.0, "HSE06": -7.9, "PBEsol": -2.4}, "relaxation_volume_with_the_Fermi_level_at_the_conduction_band_Å3": {"r²SCAN": 23.7, "HSE06": 28.0, "PBEsol": 17.6}}, "hop": {"largest_moves_between_its_ends": "Hf by (0.6, 1.6, -0.6) Å", "barrier_eV": {"r²SCAN": 1.06, "HSE06": 0.96, "PBEsol": 1.05}, "migration_dipole_eV": {"r²SCAN": [5.8, -0.8, -3.1, 0.3, -3.5, -1.6], "HSE06": [5.5, 1.8, -2.9, -1.2, -2.9, -1.4], "PBEsol": [5.5, -1.6, -3.0, 0.3, -3.3, -1.4]}, "migration_volume_Å3": {"r²SCAN": 6.2, "HSE06": 10.4, "PBEsol": 4.9}, "slopes_of_the_barrier": {"meV_per_%_of_biaxial_strain": {"(0 0 1)": {"r²SCAN": -64, "HSE06": -86, "PBEsol": -52}}, "meV_per_%_of_strain_under_uniaxial_stress": {"[1 0 0]": {"r²SCAN": -66, "HSE06": -54, "PBEsol": -65}, "[1 1 0]": {"r²SCAN": 19, "HSE06": -3, "PBEsol": 22}, "[0 1 0]": {"r²SCAN": -18, "HSE06": -39, "PBEsol": -10}}}, "classical_rates_with_an_assumed_prefactor_of_1e13_per_s": {"at_400_°C": {"log10_of_hops_per_s": {"r²SCAN": 5.1, "HSE06": 5.8, "PBEsol": 5.1}, "factor_at_1_GPa_of_pressure": {"r²SCAN": 0.51, "HSE06": 0.33, "PBEsol": 0.59}, "range_of_the_methods_in_decades": 0.7}}}, "agreement_of_the_methods": "Each of the defect's volumes and slopes has 3 methods. Of the 9 that aren't close to zero, they differ on the sign of 1 (the uniaxial slope for the barrier on [1 1 0]), and their range is a median 53% of the largest size.", "series_in_r²SCAN": {"hydrostatic_pressure": {"volume_change_%": [-1.5, 0.0, 1.5], "pressure_GPa": [0.62, 0.0, -0.58], "lowest_form": {"mean_distance_from_Hf_to_its_2_nearest_O_Å": [1.916, 1.915, 1.915]}, "saddle": {"mean_distance_from_Hf_to_its_3_nearest_O_Å": [2.013, 2.012, 2.011]}, "barrier_eV": [1.08, 1.058, 1.033]}, "biaxial_strain_on_(0 0 1)": {"strain_%": [-2.0, -1.0, 0.0, 1.0, 2.0], "stress_GPa": [-1.6, -0.77, 0.0, 0.72, 1.4], "volume_change_per_unit_strain": 1.54, "lowest_form": {"mean_distance_from_Hf_to_its_2_nearest_O_Å": [1.915, 1.915, 1.915, 1.915, 1.915]}, "saddle": {"mean_distance_from_Hf_to_its_3_nearest_O_Å": [2.018, 2.015, 2.012, 2.009, 2.008]}, "barrier_eV": [1.171, 1.118, 1.058, 0.99, 0.913]}, "uniaxial_stress_along_[1 0 0]_unless_another_is_named": {"strain_%": [-1.0, 0.0, 1.0], "stress_GPa": [-0.51, 0.0, 0.51], "volume_change_per_unit_strain": 0.52, "lowest_form": {"direction": ["[0 1 0]", null, "[1 0 0]"], "mean_distance_from_Hf_to_its_2_nearest_O_Å": [1.916, 1.915, 1.917]}, "saddle": {"direction": ["[1 1 0]", null, "[1 0 0]"], "mean_distance_from_Hf_to_its_3_nearest_O_Å": [2.016, 2.012, 2.015]}, "barrier_eV": [1.058, 1.058, 1.02]}}, "run_times": ["r²SCAN relaxation and search for lower states of the perfect supercell, in the DFT code (126 atoms): 163 s on 8 vCPUs (AMD EPYC).", "r²SCAN relaxation and search for lower states, in the DFT code (127 atoms): 226 s on 8 vCPUs (AMD EPYC 9755).", "r²SCAN relaxations and searches for lower states under strain of the perfect supercell, in the DFT code, 5 runs (126 atoms): 282 to 510 s each on 8 vCPUs (AMD EPYC).", "r²SCAN relaxations and searches for lower states under strain, in the DFT code (127 atoms): 1,665 s on 8 vCPUs (AMD EPYC 9755).", "r²SCAN saddle search and search for lower states, in the DFT code (127 atoms): 1,170 s on 8 vCPUs (AMD EPYC 9755).", "r²SCAN saddle searches and searches for lower states under strain, in the DFT code (127 atoms): 1,972 s on 8 vCPUs (AMD EPYC 9755).", "HSE06 relaxation and search for lower states of the perfect supercell, in the DFT code (126 atoms): 28 s on one H200.", "HSE06 relaxation and search for lower states, in the DFT code (127 atoms): 27 s on one H100.", "HSE06 saddle search and search for lower states, in the DFT code (127 atoms): 35 s on one H100.", "PBEsol relaxation and search for lower states of the perfect supercell, in the DFT code (126 atoms): 83 s on 8 vCPUs (AMD EPYC).", "PBEsol relaxation and search for lower states, in the DFT code (127 atoms): 138 s on 8 vCPUs (AMD EPYC 9755).", "PBEsol saddle search and search for lower states, in the DFT code (127 atoms): 126 s on 8 vCPUs (AMD EPYC 9755)."]}